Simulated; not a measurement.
{"formula": "Sc3NbN4", "space_group": "Cmmm", "property": "orbital make-up of the electronic states", "method": {"name": "r²SCAN, with Löwdin's projections of the states", "program": "our DFT code", "known_error": "In our tests on 61 crystals, our DFT code and VASP agreed within 0.05 eV on a centre and 1 point on a share nine times in ten, but another choice of orbitals often changes a share by 10 to 60% of itself, and typically moves a centre by 0.1 eV, or by 0.3 for an early metal's d and 0.7 for a metal's p."}, "notes": ["Our DFT code projects the states on free atoms' orbitals, made orthogonal by Löwdin's method, and our own script averages over energy, so counts and shares are approximate.", "A shell's centre is the mean energy of the middle 80% of its filled states, over all its element's atoms, and its marks are the means around their 10% and 90% points. Its count includes its share of the bonds, so a formally empty shell has one too.", "What a shell has below the lowest energy that is counted, as in the 2s bands of N, O and F, is left out, so its count can be short.", "Energies are from the Fermi level, and states are counted down to −12 eV. A shell may have gaps between its marks, so its centre is a mean and needn't be a level. Weight in a distant band can pull a mark far out, and the centre too.", "Densities of states are of both spins, and are converged to about 5%, except beside narrow peaks and in dips. Those at the Fermi level are averaged over about 0.1 eV, so beside a steep edge they take in its tail.", "The rest of the states lies in shells that aren't named, such as most elements' outer s, or in no orbital, as between the atoms. Most metals' empty p shells aren't projected on, so their neighbours' counts and shares take in part of that weight.", "The d shell of Sc is wide enough to take in part of the neighbours' states, so its weight in the filled states and at the Fermi level can be too high."], "values": {"filled_shells": {"Sc 3d": {"electrons_per_atom": 1.5, "centre_eV": -4.15, "lower_mark_eV": -6.0, "upper_mark_eV": -1.1}, "Nb 4d": {"electrons_per_atom": 3.3, "centre_eV": -4.33, "lower_mark_eV": -6.4, "upper_mark_eV": -0.5}, "N 2p": {"electrons_per_atom": 4.2, "centre_eV": -4.61, "lower_mark_eV": -6.2, "upper_mark_eV": -3.1}}, "states_at_the_fermi_level_per_eV_per_atom": 0.23, "mean_states_per_eV_per_atom_in_ranges_from_the_fermi_level": {"−1.5 to 0 eV": 0.15, "−0.3 to 0 eV": 0.22, "0 to 0.3 eV": 0.27, "0 to 1.5 eV": 0.34}, "shares_at_the_fermi_level_percent": {"Nb 4d": 42, "Sc 3d": 35, "N 2p": 20, "the rest": 3}, "states_at_the_fermi_level_per_eV_per_atom_of_its_element": {"Sc 3d": 0.22, "Nb 4d": 0.77, "N 2p": 0.095}}, "structure": {"cell": {"a": 6.331, "b": 8.904, "c": 3.139}, "sites": [["Sc", "2a", 0, 0, 0], ["Sc", "4f", 0.25, 0.25, 0.5], ["Nb", "2b", 0.5, 0, 0], ["N", "4h", 0.2539, 0, 0.5], ["N", "4i", 0, 0.2543, 0]], "relaxed_in": "r²SCAN", "starting_structure": "a calculated one from the Alexandria database"}, "ground_state": {"method": "r²SCAN", "program": "our DFT code", "energy_above_hull_meV_per_atom": 47, "magnetic_order": "none"}, "notes_on_the_results": {"notes": ["Within 1.5 eV of the Fermi level the density of states, per eV and atom and averaged over about 0.1 eV, is highest (0.40) at +1.10 eV. Within 1.5 eV of the Fermi level it is lowest (0.068) at the lower end of that range."]}, "run_times": {"this_property": ["Our DFT code, r²SCAN single point with density of states (8 atoms, 539 k-points, 3,549-point k-mesh for the density of states): 13 s on 16 vCPUs (AMD EPYC)."]}}